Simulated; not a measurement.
{"series": "Loss of X from Zr(MeCp)X3 as a radical, in the gas", "what_changes": "the ligand X", "about": "These values are gathered from the members' own records, and the series may have further members that aren't given here. A pair of members is compared in the methods that have both. The methods disagree on it if two put it in opposite orders, each by more than any stated margin, and it's otherwise too close to tell if one is within that margin. Signs are counted likewise. A percentage is null where the mean size is within the margin. Agreement between methods doesn't show that they're right.", "quantities": [{"quantity": "the reaction's enthalpy at 298 K, in kJ/mol", "methods_and_checks": ["Single points, in Gaussian bases, on PBE0-D3(BJ) structures, with shared vibrational and spin–orbit terms. CCSD(T) is in a triple-zeta basis, with MP2's correction to quadruple zeta. A member may never have been made. The check that follows covers only the members that are marked as within it. On 30 measured transition metals' bond enthalpies (nearly all to F, Cl or methyl, and none of them to Zr or Hf), ωB97M-V is off by a mean of 18 kJ/mol (4.8%), and passes the marks that were set beforehand."], "members": [{"member": "Zr(MeCp)H3 (X = H)", "ωB97M-V": 309.0, "PBE0-D3(BJ)": 295.2, "r²SCAN-D4": 299.1, "ωB97M(2)": 308.0, "CCSD(T)": 311.3}, {"member": "Zr(MeCp)Me3 (X = Me)", "ωB97M-V": 305.1, "PBE0-D3(BJ)": 293.7, "r²SCAN-D4": 282.5, "ωB97M(2)": 304.8, "CCSD(T)": 302.0}, {"member": "Zr(MeCp)Et3 (X = Et)", "ωB97M-V": 262.6, "PBE0-D3(BJ)": 248.6, "r²SCAN-D4": 234.5, "ωB97M(2)": 264.2, "CCSD(T)": 264.1}, {"member": "Zr(MeCp)F3 (X = F)", "ωB97M-V": 627.5, "PBE0-D3(BJ)": 611.8, "r²SCAN-D4": 627.5, "ωB97M(2)": 625.5, "CCSD(T)": 624.7}, {"member": "Zr(MeCp)Br3 (X = Br)", "ωB97M-V": 379.7, "PBE0-D3(BJ)": 389.7, "r²SCAN-D4": 394.8, "ωB97M(2)": 394.8, "CCSD(T)": 393.8}, {"member": "Zr(MeCp)I3 (X = I)", "ωB97M-V": 296.2, "PBE0-D3(BJ)": 313.0, "r²SCAN-D4": 310.4, "ωB97M(2)": 319.1, "CCSD(T)": 318.4}, {"member": "Zr(MeCp)(NH2)3 (X = NH2, amido)", "ωB97M-V": 396.6, "PBE0-D3(BJ)": 382.8, "r²SCAN-D4": 379.8, "ωB97M(2)": 399.9, "CCSD(T)": 394.9}, {"member": "Zr(MeCp)(NMe2)3 (X = NMe2, dimethylamido)", "ωB97M-V": 346.3, "PBE0-D3(BJ)": 332.5, "r²SCAN-D4": 324.1, "ωB97M(2)": 353.1}, {"member": "Zr(MeCp)(NEtMe)3 (X = NEtMe, ethylmethylamido)", "ωB97M-V": 346.7, "PBE0-D3(BJ)": 329.4, "r²SCAN-D4": 321.3, "ωB97M(2)": 353.4}, {"member": "Zr(MeCp)(NEt2)3 (X = NEt2, diethylamido)", "ωB97M-V": 342.6, "PBE0-D3(BJ)": 325.0, "r²SCAN-D4": 315.4, "ωB97M(2)": 349.2}, {"member": "Zr(MeCp)(OH)3 (X = OH, hydroxo)", "ωB97M-V": 491.8, "PBE0-D3(BJ)": 477.5, "r²SCAN-D4": 483.7, "ωB97M(2)": 492.9, "CCSD(T)": 490.3}, {"member": "Zr(MeCp)(OMe)3 (X = OMe, methoxo)", "ωB97M-V": 439.4, "PBE0-D3(BJ)": 422.3, "r²SCAN-D4": 421.8, "ωB97M(2)": 444.4, "CCSD(T)": 447.3}, {"member": "Zr(MeCp)(OEt)3 (X = OEt, ethoxo)", "ωB97M-V": 442.4, "PBE0-D3(BJ)": 424.2, "r²SCAN-D4": 423.5, "ωB97M(2)": 448.2, "CCSD(T)": 452.2}, {"member": "Zr(MeCp)(OiPr)3 (X = OiPr, isopropoxo)", "ωB97M-V": 452.5, "PBE0-D3(BJ)": 434.0, "r²SCAN-D4": 432.6, "ωB97M(2)": 457.4}, {"member": "Zr(MeCp)(OtBu)3 (X = OtBu, tert-butoxo)", "ωB97M-V": 456.4, "PBE0-D3(BJ)": 436.3, "r²SCAN-D4": 432.8, "ωB97M(2)": 459.7}], "agreement": {"margin": 4.0, "all methods": {"on_each_member's_sign": {"agree": 15, "disagree": 0}, "on_each_pair's_order": {"agree": 97, "disagree": 3, "too_close_to_tell": 5}}, "PBE0-D3(BJ) against ωB97M-V": {"on_each_member's_sign": {"agree": 15, "disagree": 0}, "on_each_pair's_order": {"agree": 97, "disagree": 3, "too_close_to_tell": 5}, "mean_difference": -11.9, "mean_absolute_difference_as_percent_of_the_mean_size": 3.9, "mean_absolute_difference_in_changes_between_members_as_percent_of_their_mean_size": 8.9}, "r²SCAN-D4 against ωB97M-V": {"on_each_member's_sign": {"agree": 15, "disagree": 0}, "on_each_pair's_order": {"agree": 97, "disagree": 3, "too_close_to_tell": 5}, "mean_difference": -14.1, "mean_absolute_difference_as_percent_of_the_mean_size": 4.6, "mean_absolute_difference_in_changes_between_members_as_percent_of_their_mean_size": 14.1}, "ωB97M(2) against ωB97M-V": {"on_each_member's_sign": {"agree": 15, "disagree": 0}, "on_each_pair's_order": {"agree": 98, "disagree": 2, "too_close_to_tell": 5}, "mean_difference": 5.32, "mean_absolute_difference_as_percent_of_the_mean_size": 1.5, "mean_absolute_difference_in_changes_between_members_as_percent_of_their_mean_size": 6.3}, "CCSD(T) against ωB97M-V": {"on_each_member's_sign": {"agree": 10, "disagree": 0}, "on_each_pair's_order": {"agree": 40, "disagree": 2, "too_close_to_tell": 3}, "mean_difference": 4.87, "mean_absolute_difference_as_percent_of_the_mean_size": 1.7, "mean_absolute_difference_in_changes_between_members_as_percent_of_their_mean_size": 7.5}}}, {"quantity": "the length of the bond that breaks, in Å", "methods_and_checks": ["Relaxed in PBE0-D3(BJ), in the DFT code. On 33 measured gas-phase bond lengths, PBE0-D3(BJ) is off by a mean of 0.009 Å (0.5%), and passes the marks that were set beforehand."], "members": [{"member": "Zr(MeCp)H3 (X = H)", "PBE0-D3(BJ)": 1.867}, {"member": "Zr(MeCp)Me3 (X = Me)", "PBE0-D3(BJ)": 2.237}, {"member": "Zr(MeCp)Et3 (X = Et)", "PBE0-D3(BJ)": 2.26}, {"member": "Zr(MeCp)F3 (X = F)", "PBE0-D3(BJ)": 1.914}, {"member": "Zr(MeCp)Br3 (X = Br)", "PBE0-D3(BJ)": 2.511}, {"member": "Zr(MeCp)I3 (X = I)", "PBE0-D3(BJ)": 2.731}, {"member": "Zr(MeCp)(NH2)3 (X = NH2, amido)", "PBE0-D3(BJ)": 2.056}, {"member": "Zr(MeCp)(NMe2)3 (X = NMe2, dimethylamido)", "PBE0-D3(BJ)": 2.069}, {"member": "Zr(MeCp)(NEtMe)3 (X = NEtMe, ethylmethylamido)", "PBE0-D3(BJ)": 2.079}, {"member": "Zr(MeCp)(NEt2)3 (X = NEt2, diethylamido)", "PBE0-D3(BJ)": 2.079}, {"member": "Zr(MeCp)(OH)3 (X = OH, hydroxo)", "PBE0-D3(BJ)": 1.948}, {"member": "Zr(MeCp)(OMe)3 (X = OMe, methoxo)", "PBE0-D3(BJ)": 1.938}, {"member": "Zr(MeCp)(OEt)3 (X = OEt, ethoxo)", "PBE0-D3(BJ)": 1.939}, {"member": "Zr(MeCp)(OiPr)3 (X = OiPr, isopropoxo)", "PBE0-D3(BJ)": 1.936}, {"member": "Zr(MeCp)(OtBu)3 (X = OtBu, tert-butoxo)", "PBE0-D3(BJ)": 1.937}]}]}